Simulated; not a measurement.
{"formula": "K2HgBr2F2", "space_group": "I4/mmm", "property": "refractive index and optical absorption", "method": {"name": "r²SCAN+rVV10 by independent particles, moved to HSE06's gap, without excitons, local fields, phonons or spin–orbit coupling", "program": "dft", "known_error": "In our tests on 54 crystals with direct gaps over 1.2 eV, it missed the refractive index measured below the gap by 3% on average, while Abbe numbers were about a quarter too high, and absorption near the edge was often only half the measured."}, "notes": ["If p, d or f levels of Hg form a band edge, spin–orbit coupling mixes them, which can shrink the spread between polarisations.", "The onsets share the error of HSE06's gap. In our tests on 150 semiconductors to which it gave 1 to 4 eV, HSE06 missed the measured gap by 0.3 eV on average, and was up to about 1 eV too narrow in ionic ones.", "The remaining notes are on the crystal's structure and ground state.", "The gap of a halide in r²SCAN+rVV10 is typically 25 to 35% too narrow, by our tests."], "caution": "Some of these results are doubtful; see the notes after them.", "structure": {"cell": {"a": 4.679, "c": 15.554}, "sites": [["K", "4e", 0, 0, 0.3864], ["Hg", "2a", 0, 0, 0], ["Br", "4e", 0, 0, 0.1696], ["F", "4c", 0, 0.5, 0]], "relaxed_in": "r²SCAN+rVV10", "starting_structure": "a calculated one from the Alexandria database"}, "values": {"refractive_index_at_long_wavelengths": 1.75, "electronic_permittivity": 3.05, "refractive_index_at_589_nm": 1.79, "refractive_index_at_589_nm_by_polarisation": {"across c": 1.72, "along c": 1.91}, "birefringence_at_long_wavelengths": 0.165, "birefringence_at_589_nm": 0.188, "abbe_number": 25, "onset_of_direct_absorption_at_1_per_μm_eV": 3.97, "onset_above_band_gap_eV": 0.68, "onset_of_direct_absorption_at_10_per_μm_eV": 4.68, "direct_absorption_at_589_nm_per_μm": 0, "efficiency_of_an_ideal_solar_cell_0.5_μm_thick_by_direct_absorption_percent": 0.0}, "ground_state": {"method": "r²SCAN+rVV10", "program": "dft", "energy_above_hull_meV_per_atom": 4, "magnetic_order": "none"}, "notes_on_the_results": {"notes": ["Every transition is moved up by 0.81 eV, which makes the least direct gap 3.92 eV, as in HSE06. The band gap in HSE06 is 3.28 eV, and without phonons nothing is absorbed between the two.", "The transition across r²SCAN+rVV10's least direct gap, at Γ, is allowed: its Kane energy 2|p|²/m is 1.06 eV, as a mean over polarisations (1.6 across c and 0.00 along c). That is summed over the 2 transitions within about 0.03 eV of the lowest.", "Some polarisation reaches 1 per μm at 3.94 eV, and at 4.30 eV all of them do, a spread of 0.36 eV. By axis, it is first reached at 3.94 eV across c and 4.30 eV along c.", "Up to 11 eV, the mean ε₂, smoothed by 0.1 eV, has peaks of 2.6 at 4.8 eV, 2.3 at 6.1 eV, 2.2 at 7.6 eV and 3.4 at 9.4 eV.", "Spin–orbit coupling, which is left out, narrows the least direct gap by 0.16 eV, and may move the onsets by as much."]}, "run_times": {"this_property": ["HSE06 single point with band energies (7 atoms, 75 k-points, bands at 5 k-points): 14 s on 16 vCPUs (Intel Xeon).", "r²SCAN+rVV10 single point with independent-particle optics (7 atoms, 100 k-points, 50-point k-mesh for the optics, 65 bands, k·p interpolation between the k-points): 31 s on 4 vCPUs (Intel Xeon).", "r²SCAN+rVV10 single point with independent-particle optics (7 atoms, 100 k-points, 1 k-point for the optics, 15 empty bands): 21 s on 4 vCPUs (Intel Xeon).", "Together these used 7.2 vCPU-minutes."]}}